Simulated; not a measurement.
{"material": "amorphous SiO₂/largely crystalline HfO₂ with an oxide layer of 50% Ge and 50% Tl", "family": "dipole layers between amorphous silica and largely crystalline hafnia", "design": {"dopant": "Tl", "codopant": "Ge", "share": 50}, "added_cations_1e14_per_cm2": {"Ge": 3.63, "Tl": 3.63}, "method": "Learned potentials made this structure. NEP89 quenched the two films, and PET-MAD relaxed them, and then, with every mass set to 25 u, melted the middle of the stack at 5000 K, held it at 3200 K for 4.5 ps, cooled it to 1400 K in 9 ps and then to 100 K, and relaxed it. r²SCAN at 500 eV (PAW, Γ point, dipole correction) then relaxed it for up to 12 steps, towards 0.12 eV/Å. Atoms tagged 0 stayed where the potentials put them, and those tagged 2 moved as one body. The undoped stacks' and crystalline oxides' values were calculated beforehand in the DFT code, with the same PAW files. A threshold shift is the vacuum step of a blank, which is the same stack with a layer of HfO₂, less this stack's.", "check_against_measurements": "This method missed its check: for six elements, differences between mean shifts were 0.32 V off, where 0.25 was allowed and predicting no change gives 0.44. That supports a large change's direction, and not its size. The other quantities are unchecked. No measured shift was compared for Ge. No measured shift was compared for Tl.", "limits": "There is no silicon channel, gate metal or fixed charge, and the layer was put at the interface by hand. The potentials have no explicit long-range electrostatics. PET-MAD's energies favour large dipoles more than r²SCAN's do, so it probably exaggerates differences between layers. The slab's free faces can set its gap. The melt's height is fixed by an assumed volume for each oxide, which the added thickness mostly repeats.", "note": "This is one small glass. Its step scatters from glass to glass by 0.6 to 1.2 V, depending on the layer, so only the mean of many is a prediction. A state's shares are as the DFT code divides it among the atoms, and another division would give other shares.", "zero_of_the_shifts": "The blank only adds HfO₂ to HfO₂, which should shift nothing, yet its vacuum step lies 0.26 ± 0.05 V from that of the stack with no layer, for an unknown cause. So the zero of these shifts is unsure by about that much, and those from the blank were mostly more negative than the measured ones.", "threshold_shift_of_all_cells_V": {"mean": -0.809, "standard_error": 0.084, "cells": 128, "mean_from_the_stack_with_no_layer": -0.544}, "r2SCAN": {"vacuum_step_hafnia_less_silica_eV": -0.463, "slab_gap_eV": 4.01, "highest_filled_state_shares": {"Si": 0.0, "O": 0.66, "Hf": 0.0, "Tl": 0.3, "Ge": 0.03}, "lowest_empty_state_shares": {"Si": 0.0, "O": 0.5, "Hf": 0.16, "Tl": 0.14, "Ge": 0.2}, "threshold_shift_V": -0.389, "largest_force_left_eV_per_angstrom": 0.083, "dopants": {"Ge": {"effective_coordination_number": 3.86, "oxygen_bond_angstrom": 1.765, "share_of_its_oxygens_on_Si": 0.0, "share_of_its_oxygens_on_Hf": 0.71}, "Tl": {"effective_coordination_number": 3.1, "oxygen_bond_angstrom": 2.625, "share_of_its_oxygens_on_Si": 0.09, "share_of_its_oxygens_on_Hf": 0.64}}, "Si_O_Si_bridges": 48, "oxygens_on_one_Si": 0, "O_O_bonds": 0}, "structure_from_the_learned_potentials": {"cell_angstrom": [10.5, 10.5, 29.0], "elements": "Si O Si O O O O O O Si O O O O Si Si O Si O Si O O O O Si O Si Si O O Si O O Si Si Si O O O Si O Si O O O Si Si Si Si O O O O O O O O O O O Si Si O O Si O O Si O O O O O O O Hf Hf O O Hf O O O Hf O O Hf O Hf O O Hf O Hf O O Hf Hf O O Hf O O Hf O O O O Hf Hf Hf O O O O O Hf O Hf O O O O O O O O Hf Hf O O O Hf Hf Hf O O O O O O Hf Hf O O O O O Tl Ge Tl O O Ge Tl O O Tl O Ge Ge O", "tags": "000101000011010100011110011110011111011001010010000110010001110111100011112121111121212121212111112212112121222211122122222112111221221212221222111111111111111111", "positions_angstrom": [[9.522, 5.212, 6.334], [1.116, 10.161, 7.544], [8.882, 2.516, 6.327], [1.509, 9.91, 11.636], [2.77, 6.05, 5.501], [9.01, 5.616, 12.292], [8.828, 3.955, 5.55], [6.67, 3.954, 8.9], [2.35, 8.626, 5.619], [1.227, 9.735, 5.954], [0.422, 7.549, 12.362], [6.759, 3.042, 14.971], [7.623, 1.512, 6.06], [4.588, 8.319, 9.966], [9.323, 7.994, 6.273], [3.387, 4.431, 9.071], [2.025, 3.406, 5.239], [4.542, 7.228, 8.784], [2.175, 1.933, 7.289], [2.659, 0.429, 11.079], [8.606, 1.238, 10.384], [0.773, 1.887, 9.443], [2.335, 1.955, 11.51], [5.944, 7.46, 7.965], [6.15, 8.318, 6.585], [4.062, 10.346, 11.642], [9.399, 7.129, 11.899], [10.3, 8.084, 9.312], [2.778, 0.318, 9.455], [8.635, 5.38, 7.701], [1.447, 2.0, 5.832], [7.398, 9.411, 10.359], [6.197, 2.125, 10.83], [7.242, 9.261, 11.969], [9.236, 4.12, 11.692], [1.314, 2.901, 10.627], [1.71, 0.561, 5.111], [4.27, 3.12, 9.399], [5.794, 8.598, 12.321], [3.375, 7.465, 6.069], [9.518, 6.581, 5.491], [7.583, 1.689, 11.564], [7.717, 8.217, 6.166], [4.247, 5.766, 9.439], [3.365, 7.484, 7.695], [2.111, 4.739, 6.215], [1.581, 8.281, 11.494], [8.258, 4.146, 8.676], [6.875, 0.624, 7.226], [3.033, 4.495, 7.51], [9.944, 7.774, 7.779], [7.364, 0.336, 12.495], [0.231, 3.468, 11.684], [5.924, 9.937, 6.678], [8.842, 2.826, 7.924], [9.954, 9.633, 9.658], [4.935, 7.755, 5.614], [0.576, 4.932, 6.713], [10.242, 9.147, 5.585], [1.316, 7.882, 9.914], [8.514, 10.328, 9.602], [5.799, 2.663, 9.34], [5.98, 1.523, 8.218], [9.348, 7.185, 10.272], [4.404, 8.756, 11.498], [8.926, 4.291, 10.111], [8.378, 8.249, 12.523], [1.67, 0.915, 8.442], [10.326, 1.927, 5.955], [8.086, 10.448, 8.071], [2.064, 4.203, 9.992], [3.094, 7.903, 12.016], [8.385, 3.572, 20.02], [10.05, 8.856, 18.091], [1.404, 4.624, 23.884], [1.317, 10.204, 18.31], [8.409, 6.069, 22.354], [8.227, 2.976, 12.306], [6.593, 9.05, 18.144], [10.138, 7.674, 19.808], [8.64, 9.963, 16.303], [1.45, 1.057, 20.219], [6.652, 2.233, 21.878], [10.186, 2.384, 19.724], [1.398, 2.18, 23.822], [5.319, 5.079, 16.335], [3.153, 3.476, 23.46], [1.419, 6.337, 20.177], [6.654, 3.483, 23.465], [4.916, 8.853, 20.027], [4.907, 9.875, 23.881], [3.07, 2.462, 19.758], [10.151, 7.476, 21.863], [3.182, 7.781, 19.744], [8.413, 1.07, 20.226], [10.176, 3.8, 18.234], [8.368, 10.257, 18.47], [5.046, 10.303, 18.491], [6.657, 10.203, 22.068], [8.41, 9.881, 23.879], [6.695, 2.444, 19.724], [3.157, 4.947, 22.069], [8.396, 8.847, 19.964], [6.637, 7.713, 19.767], [10.154, 10.202, 22.057], [4.924, 3.597, 19.786], [3.152, 2.226, 21.873], [2.265, 1.514, 17.973], [4.907, 0.818, 22.359], [10.157, 8.73, 23.447], [1.405, 0.814, 22.346], [10.146, 2.23, 21.867], [1.372, 8.844, 19.85], [1.487, 3.64, 19.945], [8.432, 6.329, 20.267], [8.405, 2.188, 23.83], [4.907, 6.066, 22.357], [6.694, 6.233, 18.41], [3.159, 8.728, 23.451], [6.667, 7.481, 21.872], [3.161, 7.474, 21.868], [3.159, 10.199, 22.06], [4.901, 4.627, 23.889], [3.19, 6.365, 18.227], [3.241, 9.341, 18.189], [1.407, 7.433, 23.816], [4.816, 1.07, 20.097], [1.336, 5.106, 18.443], [8.48, 5.05, 18.635], [8.417, 7.437, 23.829], [6.656, 4.954, 22.075], [10.097, 0.933, 18.305], [8.405, 0.822, 22.352], [1.406, 6.061, 22.35], [4.912, 5.145, 18.423], [4.9, 2.184, 23.834], [10.118, 4.464, 14.324], [4.912, 7.434, 23.827], [8.406, 4.631, 23.886], [10.156, 4.948, 22.065], [4.862, 6.339, 20.193], [6.662, 8.731, 23.457], [10.153, 3.477, 23.456], [1.408, 9.875, 23.871], [4.624, 1.265, 17.02], [6.843, 3.729, 17.971], [8.404, 5.157, 16.444], [2.823, 2.692, 15.153], [4.488, 3.932, 13.853], [10.032, 5.578, 15.593], [2.753, 7.314, 15.676], [9.819, 7.362, 15.363], [3.233, 3.77, 17.894], [6.842, 4.203, 16.199], [0.24, 2.226, 14.751], [1.101, 5.494, 16.429], [10.11, 6.295, 18.362], [6.459, 0.591, 15.216], [1.109, 9.555, 16.278], [3.273, 2.324, 16.738], [9.986, 8.867, 16.254], [6.806, 1.049, 18.29]]}, "structure_after_r2SCAN": {"cell_angstrom": [10.5, 10.5, 29.0], "elements": "Si O Si O O O O O O Si O O O O Si Si O Si O Si O O O O Si O Si Si O O Si O O Si Si Si O O O Si O Si O O O Si Si Si Si O O O O O O O O O O O Si Si O O Si O O Si O O O O O O O Hf Hf O O Hf O O O Hf O O Hf O Hf O O Hf O Hf O O Hf Hf O O Hf O O Hf O O O O Hf Hf Hf O O O O O Hf O Hf O O O O O O O O Hf Hf O O O Hf Hf Hf O O O O O O Hf Hf O O O O O Tl Ge Tl O O Ge Tl O O Tl O Ge Ge O", "tags": "000101000011010100011110011110011111011001010010000110010001110111100011112121111121212121212111112212112121222211122122222112111221221212221222111111111111111111", "positions_angstrom": [[9.522, 5.212, 6.334], [1.116, 10.161, 7.544], [8.882, 2.516, 6.327], [1.503, 9.884, 11.607], [2.77, 6.05, 5.501], [9.072, 5.555, 12.348], [8.828, 3.955, 5.55], [6.67, 3.954, 8.9], [2.35, 8.626, 5.619], [1.227, 9.735, 5.954], [0.406, 7.538, 12.365], [6.585, 2.043, 15.07], [7.623, 1.512, 6.06], [4.563, 8.33, 9.947], [9.323, 7.994, 6.273], [3.383, 4.428, 9.075], [2.025, 3.406, 5.239], [4.542, 7.228, 8.784], [2.175, 1.933, 7.289], [2.662, 0.402, 11.067], [8.565, 1.191, 10.402], [0.759, 1.868, 9.428], [2.333, 1.927, 11.493], [5.944, 7.46, 7.965], [6.15, 8.318, 6.585], [4.056, 10.315, 11.643], [9.395, 7.072, 11.912], [10.278, 8.045, 9.328], [2.787, 0.317, 9.442], [8.635, 5.38, 7.701], [1.447, 2.0, 5.832], [7.38, 9.353, 10.343], [6.157, 2.078, 10.817], [7.217, 9.202, 11.954], [9.219, 4.05, 11.731], [1.308, 2.874, 10.614], [1.71, 0.561, 5.111], [4.269, 3.121, 9.381], [5.775, 8.518, 12.288], [3.375, 7.465, 6.069], [9.518, 6.581, 5.491], [7.526, 1.633, 11.578], [7.717, 8.217, 6.166], [4.239, 5.768, 9.44], [3.365, 7.484, 7.695], [2.111, 4.739, 6.215], [1.568, 8.254, 11.492], [8.258, 4.146, 8.676], [6.875, 0.624, 7.226], [3.033, 4.495, 7.51], [9.944, 7.774, 7.779], [7.309, 0.268, 12.488], [0.206, 3.393, 11.654], [5.924, 9.937, 6.678], [8.842, 2.826, 7.924], [9.93, 9.594, 9.673], [4.935, 7.755, 5.614], [0.576, 4.932, 6.713], [10.242, 9.147, 5.585], [1.296, 7.845, 9.914], [8.492, 10.292, 9.61], [5.797, 2.66, 9.343], [5.98, 1.523, 8.218], [9.336, 7.129, 10.281], [4.382, 8.723, 11.493], [8.9, 4.275, 10.134], [8.353, 8.185, 12.514], [1.67, 0.915, 8.442], [10.326, 1.927, 5.955], [8.086, 10.448, 8.071], [2.055, 4.182, 9.984], [3.077, 7.865, 11.997], [8.18, 2.468, 20.183], [9.876, 7.765, 18.257], [1.205, 3.496, 24.047], [1.137, 9.109, 18.537], [8.21, 4.941, 22.517], [8.155, 2.937, 12.288], [6.4, 7.932, 18.312], [9.945, 6.561, 19.974], [8.437, 8.951, 16.51], [1.265, -0.056, 20.381], [6.453, 1.106, 22.041], [9.994, 1.284, 19.899], [1.199, 1.053, 23.985], [5.153, 4.03, 16.492], [2.954, 2.349, 23.624], [1.221, 5.212, 20.328], [6.455, 2.356, 23.628], [4.72, 7.73, 20.191], [4.708, 8.747, 24.044], [2.894, 1.352, 19.922], [9.952, 6.348, 22.026], [2.982, 6.646, 19.915], [8.208, -0.038, 20.386], [9.978, 2.686, 18.407], [8.164, 9.162, 18.655], [4.845, 9.167, 18.644], [6.458, 9.076, 22.231], [8.211, 8.753, 24.042], [6.508, 1.333, 19.887], [2.958, 3.82, 22.232], [8.204, 7.734, 20.128], [6.446, 6.594, 19.933], [9.955, 9.075, 22.22], [4.757, 2.488, 19.931], [2.953, 1.098, 22.036], [2.148, 0.372, 18.156], [4.708, -0.31, 22.522], [9.958, 7.602, 23.61], [1.206, -0.313, 22.509], [9.947, 1.102, 22.03], [1.176, 7.728, 20.051], [1.314, 2.53, 20.071], [8.24, 5.211, 20.424], [8.206, 1.06, 23.993], [4.708, 4.938, 22.52], [6.501, 5.11, 18.581], [2.96, 7.601, 23.614], [6.468, 6.354, 22.035], [2.962, 6.347, 22.031], [2.96, 9.072, 22.223], [4.702, 3.499, 24.052], [2.979, 5.232, 18.375], [3.036, 8.17, 18.347], [1.208, 6.305, 23.979], [4.604, -0.051, 20.238], [1.124, 3.999, 18.574], [8.294, 3.939, 18.79], [8.218, 6.31, 23.992], [6.457, 3.826, 22.238], [9.919, -0.173, 18.511], [8.206, -0.306, 22.515], [1.207, 4.933, 22.513], [4.71, 4.033, 18.57], [4.701, 1.056, 23.998], [9.899, 3.772, 14.237], [4.713, 6.306, 23.99], [8.207, 3.504, 24.049], [9.957, 3.82, 22.228], [4.653, 5.216, 20.342], [6.463, 7.603, 23.62], [9.954, 2.35, 23.62], [1.209, 8.747, 24.034], [4.433, 0.029, 17.062], [6.692, 2.614, 18.084], [8.257, 4.099, 16.575], [2.646, 1.599, 15.306], [4.226, 3.087, 14.14], [9.828, 4.639, 15.689], [2.584, 6.457, 15.97], [9.642, 6.418, 15.517], [3.099, 2.617, 18.014], [6.683, 3.162, 16.337], [0.151, 1.507, 14.497], [0.853, 4.387, 16.553], [9.919, 5.195, 18.517], [6.352, -0.391, 15.31], [0.928, 8.57, 16.458], [3.117, 1.16, 16.872], [9.809, 7.895, 16.434], [6.589, -0.06, 18.454]]}, "run_times": ["melt and quench of 2 cells with the learned potential PET-MAD, 64 runs (162 atoms): 2,270 to 5,699 s each on 4 vCPUs (AMD EPYC, Intel Xeon).", "r²SCAN relaxation, 128 runs (162 atoms): 89 to 699 s each on 16 vCPUs (AMD EPYC, Intel Xeon).", "HSE06 single point, 4 runs (162 atoms): 408 to 1,136 s each on 16 vCPUs (AMD EPYC, Intel Xeon)."]}